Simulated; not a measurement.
{"step": "HCOOH* → COOH* + H*", "covered_by": "(EtCp)*, 3 in the cell, or 1.8 a nm²", "abbreviations": {"EtCp": "ethylcyclopentadienyl, C7H9"}, "face": "Ru(10-15)", "about": "Part of a network of reactions for the thermal atomic layer deposition of Ru on itself. The slab was cut from the crystal at rev-vdW-DF2's lattice (a = 2.711, c = 4.276 Å), and is 7.2 Å thick, with its lowest 50% of atoms held. It has narrow (0001) terraces, between steps of both close-packed sorts. In rev-vdW-DF2's tests of this slab with Cl, CO and an adatom, a finer k-mesh than the energies' moved an energy of adsorption by up to 0.01 eV (0.6%), a wider cell (where the site was the same) by 0.01 eV (0.6%), and more held layers by 0.13 eV (7.0%), where the percentages are of those energies' mean size.", "method": "Plane-wave PAW DFT in our DFT code. rev-vdW-DF2 made the structures and vibrations, from starts that learned potentials proposed, and r²SCAN+rVV10, optB88-vdW and RPBE are single points on those structures. optB88-vdW is close kin to rev-vdW-DF2, so their agreement shows little. RPBE has no dispersion, so it binds large fragments too weakly, to the slab and to each other. A star marks what is adsorbed. Energies are electronic, with no zero-point energy unless they say so. PET-MAD ran with D3 dispersion. The slab is Ru100, with its lowest 50 atoms held, in a cell of 1.69 nm² by 25 Å, with a dipole correction. Its k-mesh is 2×2 shifted for structures and 2×2 shifted for energies, which are extrapolated from a Gaussian smearing of 0.2 eV. Each energy had a search for lower electronic states. rev-vdW-DF2's also tested for a magnet, and the other methods have spin only where it found one. In a bond or a structure the slab's atoms are marked (s) and the layer's (l), and z is from the slab's highest atom under the layer alone. Atoms count as bonded within 1.22 times the sum of their covalent radii plus 0.1 Å, and hollows of different stacking aren't told apart. Wavenumbers are with the slab held still, so by the reduced mass the stretch of a bond to one of its atoms is too low, by up to about half where that atom is much the lighter. The layer is held still too, so the stretch of a heavy atom's bond to one of its light atoms can be several times too low. The layer's copies are spectators, and whatever the equation names is added to them. Every structure has that same count, which stay whole on the slab but are arranged anew, and its energy is taken against the layer alone, as its own search arranged it, which needn't be the lowest way. What is added can squeeze the spectators into the rest of a small cell, which can cost more than on a wide face at this coverage. Only a metal atom that is added, bare or in a complex, may bond to spectators, and not if one of its ligands is their like. Any other bond to one counts as another species, and so as another step. Whether such a layer would form, or last at a process's temperature, isn't tested here. Each reactant and product is at its lowest found, in a cell of its own with the whole layer.", "the_layer_alone_in_rev-vdW-DF2": {"copies_by_their_bonds": {"C to 1 Ru (×4)": 2, "C to 1 Ru (×5)": 1}}, "search": "The learned potential PET-MAD began 18 scans and 40 guesses with the bonds half made, tried tops in 64 further arrangements of the spectators, and refined the lowest. DFT tried 3 of its lowest paths, and a lower one may exist. Moves between sites, of the spectators too, are taken to be faster than the step.", "known_errors": ["Against 15 barriers of small molecules on Ru, Rh, Ir and NiAl, derived from measurements (three are those of functionals that match molecular beams, one of them RPBE), the mean absolute error was 0.41 eV (46% of the mean size) in rev-vdW-DF2, 0.50 (55%) in r²SCAN+rVV10, 0.35 (39%) in optB88-vdW and 0.16 (18%) in RPBE. On average rev-vdW-DF2 put the 7 from the gas 0.56 eV (77%) too low, the 5 splittings on the surface 0.29 eV (31%) too low and the 3 recombinations 0.28 eV (22%) too high. In rev-vdW-DF2, 29 differences between them of over 0.2 eV (0.87 on average) were 58% off, and 86% had the right sign. So rev-vdW-DF2 missed our pass mark (0.2 eV and 25%, with differences under 50% off and 85% right in sign). RPBE met it. Trends between faces are barely tested. No measured case had a halogen, a precursor or a large ligand, or was on Mo or a silicide.", "That check is of clean faces. Among spectators only two values were checked, water's binding among O on Ru and CO's barrier to burning among O on Rh (with 0.44 of a layer, against the measured 0.5), and the mean absolute error was 0.18 eV (20% of the mean size) in rev-vdW-DF2, 0.33 (37%) in r²SCAN+rVV10, 0.18 (21%) in optB88-vdW and 0.27 (30%) in RPBE. These are too few for a pass.", "A lower arrangement may exist. A fragment that is no step's reactant has seldom had such a start.", "Of 161 random states and tops on covered faces, a search twice as long from another seed found one lower by over 0.1 eV for 29 (18%), by 1.12 eV at most, and only a higher one for 25. It found one for 1 of the 2 that had none.", "In 14 random cases with no spin in the narrower cells, VASP's r²SCAN+rVV10 gave the saddles' heights over their two ends within 0.008 eV of this program's on average (1.0% of their mean size), and 0.04 eV at worst."], "outcome": "The top is a saddle that was converged on DFT's forces, with a negative curvature along its mode. DFT relaxations from its two sides gave the structures before and after it. Those could stop at 0.05 eV/Å, so either may be a shelf and no true minimum. The saddle's mode hardly changes the reacting C–H distance, so it's mainly another motion, such as a turn, a slide or an approach to the slab.", "top_above_the_reactants_eV": {"covered": {"rev-vdW-DF2": 0.15, "r²SCAN+rVV10": 0.16, "optB88-vdW": 0.17, "RPBE": 0.09, "range": "0.08 eV, 56% of their mean size (0.02 eV without RPBE)"}, "clean": {"rev-vdW-DF2": 0.19, "r²SCAN+rVV10": 0.24, "optB88-vdW": 0.19, "RPBE": 0.16}}, "top_above_the_free_molecule_eV": {"covered": {"rev-vdW-DF2": -1.17, "r²SCAN+rVV10": -1.39, "optB88-vdW": -1.17, "RPBE": -0.26, "range": "1.13 eV, 113% of their mean size (0.22 eV without RPBE)", "signs": "agree"}, "clean": {"rev-vdW-DF2": -1.11, "r²SCAN+rVV10": -1.36, "optB88-vdW": -1.1, "RPBE": -0.37}}, "top_above_the_products_eV": {"covered": {"rev-vdW-DF2": 0.83, "r²SCAN+rVV10": 0.93, "optB88-vdW": 0.75, "RPBE": 0.82, "range": "0.18 eV, 22% of their mean size (0.18 eV without RPBE)"}, "clean": {"rev-vdW-DF2": 0.73, "r²SCAN+rVV10": 0.79, "optB88-vdW": 0.72, "RPBE": 0.81}}, "reaction_energy_eV": {"covered": {"rev-vdW-DF2": -0.67, "r²SCAN+rVV10": -0.77, "optB88-vdW": -0.58, "RPBE": -0.73, "range": "0.19 eV, 28% of their mean size (0.19 eV without RPBE)", "signs": "agree"}, "clean": {"rev-vdW-DF2": -0.53, "r²SCAN+rVV10": -0.54, "optB88-vdW": -0.53, "RPBE": -0.65}}, "rise_of_the_top_from_the_clean_face_eV": {"rev-vdW-DF2": -0.05, "r²SCAN+rVV10": -0.04, "optB88-vdW": -0.06, "RPBE": 0.11, "range": "0.17 eV, of values near zero (0.02 eV without RPBE)", "signs": "differ, but only by RPBE's"}, "rates": {"about": "By transition-state theory, at kT/h over the highest in free energy of the top and the two sides, with no tunnelling, diffusion or count of equivalent paths. Where two fragments meet, a constant is per site, and is to be multiplied by both coverages. The adsorbate's atoms vibrate harmonically on a rigid slab, with imaginary modes and those under 50 cm⁻¹ raised to that, which understates the entropy of what is loosely bound. They leave out the layer's own vibrations and the entropy of its arrangements.", "°C": [200, 300, 400], "forward": {"rev-vdW-DF2_zero_point_change_to_the_top_eV": -0.05, "rev-vdW-DF2_prefactor_over_the_top_at_300_°C_per_s": "8.4e+12", "log10_rate_constant_per_s": {"rev-vdW-DF2": [11.8, 12.0, 12.2], "r²SCAN+rVV10": [11.7, 11.9, 12.1], "optB88-vdW": [11.6, 11.9, 12.0], "RPBE": [12.4, 12.5, 12.6], "range": [0.8, 0.6, 0.6], "range_without_RPBE": [0.2, 0.1, 0.2]}}, "backward": {"rev-vdW-DF2_zero_point_change_to_the_top_eV": 0.06, "rev-vdW-DF2_prefactor_over_the_top_at_300_°C_per_s": "6.6e+12", "log10_rate_constant_per_s": {"rev-vdW-DF2": [3.4, 5.1, 6.2], "r²SCAN+rVV10": [2.3, 4.2, 5.5], "optB88-vdW": [4.2, 5.7, 6.8], "RPBE": [3.4, 5.1, 6.2], "range": [1.9, 1.5, 1.3], "range_without_RPBE": [1.9, 1.5, 1.3]}}, "from_the_gas": {"about": "Of an ideal gas that is trapped at every collision, and then either leaves or takes this step, on 15 sites a nm². It assumes a free way to where the path begins, which may be a ready hole in the layer, so the real chance may be orders of magnitude lower.", "collisions_per_site_and_s_at_10_Pa": [12000.0, 11000.0, 10000.0], "log10_chance_per_collision_if_the_way_in_is_free": {"rev-vdW-DF2": [0.0, 0.0, 0.0], "r²SCAN+rVV10": [0.0, 0.0, 0.0], "optB88-vdW": [0.0, 0.0, 0.0], "RPBE": [-1.2, -1.6, -1.9], "range": [1.2, 1.6, 1.9], "range_without_RPBE": [0.0, 0.0, 0.0]}}}, "in_rev-vdW-DF2": {"apart": {"HCOOH*": "O to 1 Ru (×2); C to 1 Ru", "H*": "H to 3 Ru", "COOH*": "O to 1 Ru; C to 1 Ru"}, "along_the_path": {"before": {"eV_against_the_top_on_the_structures_mesh": -0.15, "parting_C2–H3_Å": 1.1, "bonded": "O to 1 Ru (×2); C to 1 Ru"}, "top": {"eV_against_the_top_on_the_structures_mesh": 0.0, "parting_C2–H3_Å": 1.17, "bonded": "O to 1 Ru; C to 2 Ru"}, "after": {"eV_against_the_top_on_the_structures_mesh": -0.69, "parting_C2–H3_Å": 2.69, "bonded": "O to 1 Ru; C to 1 Ru; H to 2 Ru"}}, "at_the_top": {"bonds_to_the_slab_Å": {"O1–Ru(s)": [2.05], "C2–Ru(s)": [2.11, 2.5]}, "own_bonds_Å": {"O1–C2": 1.32, "C2–H3": 1.17, "C2–O4": 1.39, "O4–H5": 0.98}, "bader_charge_e": -0.52, "bader_charges_e": {"O1": -1.07, "C2": 1.02, "H3": 0.03, "O4": -1.05, "H5": 0.56}, "work_function_eV": {"the_layer_alone": 3.8, "with_it": 3.88}, "wavenumbers_cm-1": "114i 63 78 178 234 348 417 597 872 1036 1099 1173 1308 2307 3572", "to_the_nearest_spectators_Å": ["H5–H(l) 2.26", "O1–H(l) 2.68", "O1–H(l) 2.84"], "structure_Å": "O1 0.00 0.00 2.02; C2 0.35 -1.25 1.82; H3 1.48 -1.53 1.99; O4 -0.42 -2.21 2.47; H5 -1.30 -1.80 2.59; Ru(s) -0.15 0.39 0.01; Ru(s) 1.17 -2.03 0.04; H(l) -2.89 -0.39 1.79; H(l) -0.17 2.65 2.36; H(l) 2.62 0.80 2.77"}}, "notes": ["Some of the clean face's values are from a cell of another width.", "On the clean face, the saddle's mode hardly changes the reacting C–H distance, so it's mainly another motion, such as a turn, a slide or an approach to the slab."], "doubts": ["The barrier to getting through the layer from the gas has no estimate here, and may be what limits this step.", "Some of these results are doubtful; see the notes after them."], "notes_on_the_results": {"doubts": ["In rev-vdW-DF2 1 of 4 starts of HCOOH* didn't stay as they were. The lowest of those became COOH* + H*, 0.04 eV below the given state, which may be short-lived.", "In rev-vdW-DF2 1 of 5 starts of HCOOH* on the clean face didn't stay as they were. The lowest of those became COOH* + H*, 0.36 eV below the given state, which may be short-lived."]}, "run_times": ["a search for a fragment's layers with the learned potential PET-MAD (260 atoms): 8,901 s on 16 vCPUs (AMD EPYC).", "anneals by molecular dynamics, and relaxations with a learned potential, and not DFT (148 atoms): 145 s on one shared H100.", "relaxations with a learned potential, and not DFT (148 atoms): 2 s on one shared H100.", "rev-vdW-DF2 relaxation of a slab in our DFT code, 4 runs (148 atoms): 426 to 940 s each on 16 vCPUs (AMD EPYC).", "rev-vdW-DF2 single point on a slab in our DFT code, with a search for lower electronic states, 4 runs (148 to 153 atoms): 83 to 1,580 s each on 16 vCPUs (AMD EPYC, Intel Xeon).", "a search for a fragment's poses with the learned potential PET-MAD (105 atoms): 786 s on 16 vCPUs (AMD EPYC).", "a search for a step's saddles with the learned potential PET-MAD, 2 runs (105 to 153 atoms): 1,562 to 3,392 s each on 16 vCPUs (AMD EPYC).", "a search for a fragment's poses among spectators with the learned potential PET-MAD (153 atoms): 715 s on 16 vCPUs (Intel Xeon).", "rev-vdW-DF2 search for a saddle and its ends in our DFT code, with the learned potential PET-MAD choosing the steps (153 atoms): 3,048 s on 16 vCPUs (Intel Xeon).", "r²SCAN+rVV10 single point on a slab in our DFT code, with a search for lower electronic states, 2 runs (148 to 153 atoms): 273 to 333 s each on 16 vCPUs (AMD EPYC).", "optB88-vdW single point on a slab in our DFT code, with a search for lower electronic states, 2 runs (148 to 153 atoms): 87 to 184 s each on 16 vCPUs (AMD EPYC, Intel Xeon).", "RPBE single point on a slab in our DFT code, with a search for lower electronic states, 2 runs (148 to 153 atoms): 69 to 281 s each on 16 vCPUs (AMD EPYC, Intel Xeon).", "rev-vdW-DF2 force constants of an adsorbate by finite differences in our DFT code (153 atoms): 1,236 s on 16 vCPUs (AMD EPYC)."]}